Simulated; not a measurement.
{"material": "amorphous Al₈₅Si₁₅ oxide", "family": "optical oxide films and glasses", "design": {"base": "Al", "second": "Si", "second_percent": 15, "third": null, "third_percent": 0, "fourth": null, "fourth_percent": 0}, "nominal_atomic_percent": {"Al": 33.01, "O": 61.17, "Si": 5.83}, "method": "One cell of this glass, which learned potentials quenched from the melt and DFT then relaxed. One cell's values scatter about the glass's. Springs kept the hot anions from pairing. So fast a quench leaves more disorder than a real glass has, and the composition may really crystallise or unmix. VASP then calculated the cells in r²SCAN+rVV10 at one k-point, without spin. A cell counts as relaxed if no force is over 0.15 eV/Å. A learned potential proposes how the ions follow a strain or a field, and directions in which it slides are pinned. That can leave one cell's modulus a fifth too high. The moduli are Voigt's averages, an upper bound. Neighbours are counted within 1.32 times the cation's usual distance to its three nearest anions, and their means are over the cations. The mean bond length averages each kind of bond's median. The formation energy is from the elements' crystals and molecules, whose runs had their own cutoff and k-meshes, with no correction. The electrons' responses are plain r²SCAN's. The spectrum is of independent electrons on a finer mesh, with the empty bands raised by HSE06's shift. Tauc's line is fitted where α is 30,000 to 200,000 per cm, and no gap is given where it ends well below the cells' lowest transitions. The index is at 633 nm, from ε∞ in a finite field, with that spectrum's dispersion.", "check_against_measurements": {"summary": "Against measurements on dense films and bulk glasses of oxides and oxynitrides, this method's mean error, and its root-mean-square error in a change, were: density 1% low and 5% (45 cases); Young's modulus 18% low and 21% (29 cases); index 1% high and 3% (34 cases); dielectric constant κ 3% low and 37% (76 cases); Tauc gap 13% low and 23% (31 cases, and 1 with no value). Over amorphous materials of all sorts, they were 1% high and 2% for 50 bond lengths, and 1% high and 13% for 53 coordination numbers. No formation energy or thermal conductivity was compared.", "properties": {"density": {"bar": "met", "least_change_taken_as_resolved": "12%"}, "Young's modulus": {"bar": "missed, with an error in a change of 21% (23% among films), against a bar of 11% and 64% for predicting no change", "least_change_taken_as_resolved": "26%"}, "refractive index": {"bar": "missed, with an error in a change of 4.1% among films, against a bar of 3.5% and 19% for predicting no change", "least_change_taken_as_resolved": "7%"}, "dielectric constant κ": {"bar": "missed, with an error in a change of 37% (45% among films), against a bar of 15% and 90% for predicting no change", "least_change_taken_as_resolved": "57%"}, "Tauc gap": {"bar": "missed, with an error in a change of 23%, against a bar of 9% and 39% for predicting no change", "least_change_taken_as_resolved": "26%"}, "mean bond length": {"bar": "missed, with an error in a change of 2.7% among films, against a bar of 2% and 22% for predicting no change", "least_change_taken_as_resolved": "4%"}, "mean coordination number": {"bar": "missed, with an error in a change of 13% (15% among films), against a bar of 10% and 69% for predicting no change", "least_change_taken_as_resolved": "17%"}}}, "atoms_in_the_cell": {"Al": 34, "O": 63, "Si": 6}, "density_g_per_cm3": 2.97, "youngs_modulus_gpa": 156.428, "mean_coordination": 4.55, "mean_bond_length_angstrom": 1.789, "formation_energy_ev_per_atom": -3.172, "bulk_modulus_gpa": 125.302, "shear_modulus_gpa": 60.54, "failures": [], "structure_from_the_learned_potential": {"cubic_cell_side_angstrom": 10.55, "positions_angstrom": {"Al": [[8.539, 5.373, 0.189], [8.101, 8.708, 6.797], [3.237, 6.16, 6.864], [4.999, 4.391, 4.943], [3.112, 5.77, 1.16], [1.645, 8.463, 8.133], [0.616, 1.891, 9.74], [1.536, 5.073, 8.655], [5.582, 6.006, 10.525], [6.57, 9.966, 9.381], [9.712, 10.549, 8.37], [5.614, 1.958, 4.544], [9.314, 5.987, 7.544], [0.778, 4.515, 1.111], [1.83, 0.725, 6.554], [7.832, 0.612, 2.928], [5.411, 8.556, 6.609], [5.948, 9.298, 4.083], [1.482, 0.288, 3.956], [3.633, 2.892, 7.42], [8.179, 3.855, 5.671], [2.883, 8.492, 5.413], [2.215, 9.799, 0.298], [1.796, 8.283, 2.499], [3.91, 10.404, 8.535], [2.687, 2.618, 4.684], [4.79, 8.578, 1.211], [0.375, 3.089, 7.238], [0.928, 1.577, 1.78], [7.439, 8.104, 1.628], [9.841, 6.219, 3.171], [9.285, 8.118, 9.537], [8.255, 2.098, 10.534], [9.948, 9.146, 1.961]], "O": [[8.239, 9.483, 2.668], [2.614, 6.672, 5.203], [0.981, 8.774, 0.961], [1.773, 6.737, 8.011], [3.169, 4.423, 4.471], [8.888, 10.513, 6.747], [1.669, 0.91, 0.256], [1.94, 9.421, 6.683], [0.244, 0.137, 2.546], [6.925, 9.058, 5.549], [8.533, 1.286, 4.359], [0.042, 4.842, 7.363], [5.851, 5.496, 8.93], [8.101, 1.584, 1.592], [8.564, 4.902, 4.295], [2.837, 0.818, 5.017], [2.017, 9.154, 3.989], [6.136, 0.501, 3.713], [2.134, 4.625, 2.223], [2.982, 4.576, 7.678], [5.471, 9.787, 7.947], [1.764, 2.725, 6.234], [6.651, 3.209, 5.224], [5.87, 5.638, 4.042], [3.31, 9.38, 1.604], [3.904, 7.769, 7.075], [5.069, 5.368, 6.468], [0.361, 0.619, 5.32], [7.78, 5.057, 7.016], [5.649, 2.534, 0.727], [8.955, 8.413, 0.643], [0.606, 5.456, 4.044], [4.913, 2.834, 8.659], [2.754, 6.802, 2.668], [9.377, 2.628, 6.32], [0.282, 2.862, 0.806], [7.14, 6.478, 0.583], [5.85, 8.334, 2.611], [1.073, 3.322, 8.895], [0.523, 1.12, 7.889], [8.3, 3.781, 10.135], [4.712, 4.829, 1.117], [4.231, 7.072, 0.396], [1.812, 5.378, 10.439], [2.752, 9.298, 9.258], [3.169, 1.159, 7.688], [9.847, 5.416, 1.468], [4.354, 2.713, 5.684], [6.645, 7.388, 7.294], [9.196, 6.366, 9.303], [0.077, 9.046, 8.822], [8.118, 9.27, 8.679], [4.995, 3.052, 3.245], [9.534, 1.117, 9.75], [4.589, 0.524, 10.003], [0.028, 7.811, 2.968], [7.049, 4.319, 2.177], [9.346, 7.536, 6.814], [4.538, 9.04, 5.08], [8.075, 6.791, 2.908], [1.794, 2.008, 3.209], [6.248, 9.025, 0.271], [6.937, 1.211, 9.532]], "Si": [[5.432, 1.897, 9.819], [9.403, 1.06, 5.633], [6.31, 5.8, 7.447], [2.188, 5.615, 3.819], [7.292, 5.434, 3.372], [5.593, 3.65, 1.862]]}}, "structure_relaxed_by_dft": {"cubic_cell_side_angstrom": 10.54, "positions_angstrom": {"Al": [[8.529, 5.374, 0.186], [8.1, 8.699, 6.787], [3.236, 6.155, 6.857], [4.994, 4.383, 4.94], [3.109, 5.771, 1.156], [1.639, 8.452, 8.124], [0.618, 1.889, 9.729], [1.539, 5.067, 8.644], [5.577, 6.003, 10.522], [6.568, 9.956, 9.369], [9.703, 10.536, 8.361], [5.6, 1.95, 4.55], [9.312, 5.98, 7.533], [0.774, 4.516, 1.111], [1.828, 0.725, 6.542], [7.822, 0.611, 2.922], [5.411, 8.545, 6.6], [5.948, 9.286, 4.079], [1.486, 0.29, 3.944], [3.622, 2.888, 7.406], [8.17, 3.844, 5.67], [2.881, 8.485, 5.404], [2.215, 9.791, 0.298], [1.793, 8.275, 2.496], [3.906, 10.381, 8.517], [2.685, 2.621, 4.67], [4.787, 8.576, 1.208], [0.38, 3.079, 7.234], [0.91, 1.582, 1.78], [7.431, 8.091, 1.627], [9.83, 6.214, 3.171], [9.279, 8.112, 9.529], [8.243, 2.102, 10.516], [9.935, 9.133, 1.962]], "O": [[8.228, 9.472, 2.67], [2.61, 6.668, 5.197], [0.978, 8.767, 0.957], [1.771, 6.729, 7.999], [3.171, 4.421, 4.468], [8.878, 10.506, 6.741], [1.659, 0.908, 0.261], [1.942, 9.413, 6.676], [0.24, 0.134, 2.546], [6.927, 9.049, 5.54], [8.525, 1.286, 4.349], [0.042, 4.827, 7.372], [5.855, 5.488, 8.93], [8.087, 1.578, 1.582], [8.556, 4.89, 4.296], [2.842, 0.82, 5.005], [2.018, 9.147, 3.984], [6.127, 0.501, 3.711], [2.129, 4.629, 2.222], [2.98, 4.574, 7.66], [5.472, 9.777, 7.935], [1.764, 2.717, 6.224], [6.638, 3.208, 5.22], [5.854, 5.631, 4.031], [3.307, 9.372, 1.603], [3.906, 7.76, 7.074], [5.068, 5.365, 6.46], [0.364, 0.614, 5.308], [7.777, 5.05, 7.009], [5.62, 2.529, 0.727], [8.949, 8.402, 0.645], [0.598, 5.444, 4.047], [4.9, 2.832, 8.643], [2.756, 6.799, 2.665], [9.372, 2.624, 6.315], [0.277, 2.867, 0.801], [7.136, 6.469, 0.593], [5.841, 8.319, 2.61], [1.098, 3.31, 8.884], [0.523, 1.119, 7.874], [8.282, 3.783, 10.12], [4.706, 4.832, 1.127], [4.227, 7.073, 0.394], [1.81, 5.374, 10.425], [2.746, 9.284, 9.248], [3.166, 1.151, 7.676], [9.834, 5.418, 1.464], [4.346, 2.715, 5.685], [6.646, 7.382, 7.287], [9.182, 6.362, 9.291], [0.08, 9.039, 8.813], [8.114, 9.262, 8.672], [4.98, 3.038, 3.25], [9.523, 1.12, 9.736], [4.574, 0.517, 9.989], [0.032, 7.802, 2.968], [7.04, 4.298, 2.183], [9.35, 7.528, 6.802], [4.538, 9.021, 5.072], [8.067, 6.784, 2.908], [1.779, 2.017, 3.208], [6.248, 9.016, 0.27], [6.924, 1.211, 9.522]], "Si": [[5.416, 1.893, 9.807], [9.394, 1.06, 5.625], [6.309, 5.791, 7.442], [2.185, 5.609, 3.817], [7.284, 5.424, 3.371], [5.577, 3.641, 1.865]]}}, "run_times": ["melt and quench on the learned potential PET-MAD-S 1.6 (with VASP's single points, to correct its pressure), 6 runs (103 atoms): 5,962 to 10,092 s each on 4 vCPUs (AMD EPYC).", "r²SCAN+rVV10 relaxation in VASP, 6 runs (103 atoms): 171 to 419 s each on 16 vCPUs (AMD EPYC, Intel Xeon).", "r²SCAN response to a field in VASP, 4 runs (103 atoms): 480 to 955 s each on 16 vCPUs (AMD EPYC, Intel Xeon).", "r²SCAN+rVV10 force constants in VASP, 4 runs (103 atoms): 347 to 549 s each on 16 vCPUs (AMD EPYC, Intel Xeon).", "r²SCAN+rVV10 elastic constants in VASP, 6 runs (103 atoms): 392 to 1,316 s each on 16 vCPUs (AMD EPYC, Intel Xeon).", "HSE06 levels in VASP, 4 runs (103 atoms): 122 to 162 s each on 16 vCPUs (AMD EPYC).", "r²SCAN optical spectrum in VASP, 4 runs (103 atoms): 324 to 631 s each on 16 vCPUs (AMD EPYC).", "r²SCAN response to a field in VASP (again, by damped steps, as the Born charges had missed their sum rule) (103 atoms): 1,265 s on 16 vCPUs (AMD EPYC)."]}